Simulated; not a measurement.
{"material": "amorphous Al₇₈Zr₂₂ oxide", "family": "amorphous high-κ oxides", "design": {"base": "Al", "second": "Zr", "second_percent": 22, "third": null, "third_percent": 0, "fourth": null, "fourth_percent": 0, "nitrogen": 0}, "nominal_atomic_percent": {"Al": 29.89, "O": 61.69, "Zr": 8.43}, "method": "One cell of this glass, which learned potentials quenched from the melt and DFT then relaxed. One cell's values scatter about the glass's. Springs kept the hot anions from pairing. So fast a quench leaves more disorder than a real glass has, and the composition may really crystallise or unmix. VASP then calculated the cells in r²SCAN+rVV10 at one k-point, without spin. A cell counts as relaxed if no force is over 0.15 eV/Å. A learned potential proposes how the ions follow a strain or a field, and directions in which it slides are pinned. That can leave one cell's modulus a fifth too high. The moduli are Voigt's averages, an upper bound. Neighbours are counted within 1.32 times the cation's usual distance to its three nearest anions, and their means are over the cations. The mean bond length averages each kind of bond's median. The formation energy is from the elements' crystals and molecules, whose runs had their own cutoff and k-meshes, with no correction. The electrons' responses are plain r²SCAN's. The spectrum is of independent electrons on a finer mesh, with the empty bands raised by HSE06's shift. Tauc's line is fitted where α is 30,000 to 200,000 per cm, and no gap is given where it ends well below the cells' lowest transitions. The index is at 633 nm, from ε∞ in a finite field, with that spectrum's dispersion.", "check_against_measurements": {"summary": "Against measurements on dense films and bulk glasses of oxides and oxynitrides, this method's mean error, and its root-mean-square error in a change, were: density 1% low and 5% (45 cases); Young's modulus 18% low and 21% (29 cases); index 1% high and 3% (34 cases); dielectric constant κ 3% low and 37% (76 cases); Tauc gap 13% low and 23% (31 cases, and 1 with no value). Over amorphous materials of all sorts, they were 1% high and 2% for 50 bond lengths, and 1% high and 13% for 53 coordination numbers. No formation energy or thermal conductivity was compared.", "properties": {"density": {"bar": "met", "least_change_taken_as_resolved": "12%"}, "Young's modulus": {"bar": "missed, with an error in a change of 21% (23% among films), against a bar of 11% and 64% for predicting no change", "least_change_taken_as_resolved": "26%"}, "refractive index": {"bar": "missed, with an error in a change of 4.1% among films, against a bar of 3.5% and 19% for predicting no change", "least_change_taken_as_resolved": "7%"}, "dielectric constant κ": {"bar": "missed, with an error in a change of 37% (45% among films), against a bar of 15% and 90% for predicting no change", "least_change_taken_as_resolved": "57%"}, "Tauc gap": {"bar": "missed, with an error in a change of 23%, against a bar of 9% and 39% for predicting no change", "least_change_taken_as_resolved": "26%"}, "mean bond length": {"bar": "missed, with an error in a change of 2.7% among films, against a bar of 2% and 22% for predicting no change", "least_change_taken_as_resolved": "4%"}, "mean coordination number": {"bar": "missed, with an error in a change of 13% (15% among films), against a bar of 10% and 69% for predicting no change", "least_change_taken_as_resolved": "17%"}}}, "atoms_in_the_cell": {"Al": 30, "O": 63, "Zr": 9}, "density_g_per_cm3": 3.79, "youngs_modulus_gpa": 127.188, "mean_coordination": 5.026, "mean_bond_length_angstrom": 1.904, "formation_energy_ev_per_atom": -3.317, "bulk_modulus_gpa": 105.432, "shear_modulus_gpa": 48.958, "failures": [], "structure_from_the_learned_potential": {"cubic_cell_side_angstrom": 10.492, "positions_angstrom": {"Al": [[6.746, 8.808, 6.683], [6.497, 1.594, 6.497], [4.486, 7.331, 6.396], [8.379, 2.578, 1.614], [3.21, 4.614, 5.049], [5.959, 1.135, 1.381], [10.241, 3.251, 9.493], [1.351, 0.708, 8.006], [5.149, 2.442, 3.753], [4.495, 0.626, 8.842], [3.637, 1.836, 5.921], [4.752, 7.732, 9.156], [0.471, 6.005, 4.194], [1.383, 4.289, 1.51], [3.759, 9.374, 1.395], [7.267, 6.534, 0.842], [9.229, 2.283, 6.852], [2.756, 6.628, 0.182], [5.992, 4.588, 6.168], [1.834, 1.264, 0.195], [9.51, 10.1, 0.631], [10.22, 6.225, 10.191], [10.453, 7.525, 2.039], [0.716, 1.032, 5.339], [2.832, 1.748, 2.708], [7.025, 4.848, 3.338], [2.995, 7.354, 3.86], [0.223, 0.317, 2.74], [9.808, 3.711, 4.113], [2.021, 8.236, 6.954]], "O": [[6.057, 4.278, 7.896], [7.598, 2.044, 7.895], [9.768, 3.715, 7.845], [0.495, 7.436, 6.53], [8.424, 3.856, 2.944], [2.731, 0.276, 1.472], [6.491, 1.192, 3.229], [1.101, 9.388, 7.967], [1.042, 7.08, 0.503], [2.81, 0.668, 9.238], [6.466, 7.756, 10.346], [3.574, 8.164, 0.19], [3.207, 3.428, 6.623], [10.216, 0.812, 7.077], [5.857, 1.129, 9.92], [10.112, 10.325, 4.517], [10.442, 2.633, 5.339], [3.732, 5.813, 3.857], [0.284, 0.745, 0.9], [3.052, 8.095, 5.493], [8.046, 2.007, 5.523], [6.692, 2.716, 1.102], [0.55, 4.527, 3.045], [3.338, 2.998, 4.146], [9.045, 6.718, 0.886], [5.687, 2.938, 5.472], [4.295, 0.83, 4.472], [3.374, 7.644, 7.874], [1.999, 2.677, 1.354], [9.533, 6.943, 3.494], [10.098, 9.232, 2.056], [7.425, 9.164, 3.542], [8.339, 8.085, 6.151], [0.877, 1.974, 9.248], [5.086, 9.498, 9.003], [2.886, 5.189, 1.223], [9.712, 5.12, 5.242], [5.723, 8.088, 5.189], [5.825, 7.558, 7.595], [1.675, 5.413, 5.432], [1.381, 7.213, 3.19], [6.938, 6.439, 2.585], [4.533, 3.322, 9.793], [1.505, 1.082, 3.66], [9.278, 1.525, 2.77], [7.021, 5.423, 5.019], [8.765, 2.931, 10.379], [6.519, 5.008, 0.298], [4.453, 5.52, 6.311], [7.696, 9.587, 7.974], [7.891, 0.302, 0.808], [5.407, 9.964, 1.607], [4.469, 2.12, 1.994], [9.768, 6.594, 8.549], [9.262, 9.089, 9.766], [2.17, 0.915, 6.389], [1.854, 5.113, 8.35], [5.579, 4.03, 3.026], [6.596, 10.417, 5.727], [3.833, 8.634, 3.001], [0.301, 4.561, 0.082], [4.165, 6.019, 9.675], [4.842, 1.309, 7.259]], "Zr": [[4.79, 4.221, 1.125], [8.217, 0.458, 4.249], [9.636, 8.605, 7.802], [5.396, 9.718, 3.855], [3.798, 4.517, 8.248], [6.777, 3.081, 9.457], [6.981, 9.637, 9.837], [7.805, 7.334, 4.352], [0.341, 5.394, 7.039]]}}, "structure_relaxed_by_dft": {"cubic_cell_side_angstrom": 10.495, "positions_angstrom": {"Al": [[6.743, 8.809, 6.684], [6.503, 1.594, 6.506], [4.482, 7.331, 6.403], [8.386, 2.598, 1.62], [3.207, 4.613, 5.052], [5.983, 1.128, 1.381], [10.245, 3.256, 9.495], [1.353, 0.707, 8.012], [5.155, 2.442, 3.756], [4.5, 0.632, 8.85], [3.641, 1.834, 5.923], [4.755, 7.737, 9.16], [0.473, 6.003, 4.189], [1.386, 4.292, 1.51], [3.765, 9.374, 1.398], [7.265, 6.534, 0.84], [9.231, 2.281, 6.856], [2.76, 6.625, 0.175], [5.997, 4.588, 6.177], [1.837, 1.263, 0.195], [9.508, 10.111, 0.633], [10.221, 6.23, 10.189], [10.463, 7.531, 2.034], [0.718, 1.029, 5.341], [2.837, 1.747, 2.708], [7.023, 4.858, 3.345], [3.003, 7.349, 3.85], [0.22, 0.324, 2.74], [9.809, 3.705, 4.116], [2.016, 8.238, 6.949]], "O": [[6.062, 4.26, 7.901], [7.61, 2.026, 7.902], [9.758, 3.717, 7.851], [0.484, 7.451, 6.524], [8.422, 3.866, 2.953], [2.735, 0.273, 1.471], [6.497, 1.195, 3.231], [1.107, 9.395, 7.969], [1.045, 7.077, 0.503], [2.813, 0.675, 9.24], [6.458, 7.756, 10.351], [3.584, 8.154, 0.202], [3.21, 3.429, 6.611], [10.218, 0.806, 7.082], [5.868, 1.129, 9.924], [10.109, 10.333, 4.517], [10.446, 2.633, 5.349], [3.743, 5.809, 3.863], [0.283, 0.75, 0.897], [3.042, 8.077, 5.489], [8.044, 2.015, 5.525], [6.697, 2.72, 1.105], [0.55, 4.515, 3.045], [3.34, 2.999, 4.136], [9.045, 6.726, 0.882], [5.682, 2.935, 5.478], [4.3, 0.832, 4.477], [3.374, 7.668, 7.873], [2.007, 2.678, 1.351], [9.544, 6.948, 3.488], [10.101, 9.239, 2.056], [7.429, 9.165, 3.546], [8.34, 8.093, 6.154], [0.878, 1.978, 9.249], [5.085, 9.505, 9.018], [2.894, 5.185, 1.215], [9.709, 5.124, 5.237], [5.716, 8.094, 5.199], [5.826, 7.56, 7.6], [1.669, 5.415, 5.432], [1.39, 7.201, 3.174], [6.945, 6.446, 2.588], [4.531, 3.313, 9.794], [1.508, 1.083, 3.661], [9.288, 1.541, 2.772], [7.018, 5.429, 5.027], [8.771, 2.933, 10.384], [6.509, 5.012, 0.306], [4.455, 5.517, 6.325], [7.687, 9.597, 7.971], [7.88, 0.301, 0.824], [5.412, 9.967, 1.611], [4.48, 2.11, 1.994], [9.769, 6.606, 8.551], [9.257, 9.109, 9.765], [2.17, 0.919, 6.39], [1.844, 5.11, 8.341], [5.585, 4.028, 3.03], [6.602, 10.42, 5.726], [3.84, 8.637, 3.006], [0.304, 4.565, 0.083], [4.156, 6.025, 9.649], [4.846, 1.303, 7.261]], "Zr": [[4.791, 4.199, 1.134], [8.216, 0.463, 4.252], [9.636, 8.632, 7.795], [5.4, 9.721, 3.856], [3.793, 4.508, 8.25], [6.786, 3.078, 9.463], [6.984, 9.642, 9.842], [7.821, 7.339, 4.357], [0.323, 5.406, 7.038]]}}, "run_times": ["melt and quench on the learned potential PET-MAD-S 1.6, 3 runs (99 atoms): 5,628 to 5,799 s each on 4 vCPUs (Intel Xeon).", "r²SCAN+rVV10 relaxation in VASP, 6 runs (99 to 102 atoms): 320 to 523 s each on 16 vCPUs (AMD EPYC).", "r²SCAN response to a field in VASP, 4 runs (99 to 102 atoms): 550 to 1,236 s each on 16 vCPUs (AMD EPYC, Intel Xeon).", "r²SCAN+rVV10 force constants in VASP, 4 runs (99 to 102 atoms): 390 to 1,020 s each on 16 vCPUs (AMD EPYC, Intel Xeon).", "r²SCAN+rVV10 elastic constants in VASP, 6 runs (99 to 102 atoms): 519 to 881 s each on 16 vCPUs (AMD EPYC, Intel Xeon).", "HSE06 levels in VASP, 4 runs (99 to 102 atoms): 122 to 187 s each on 16 vCPUs (AMD EPYC).", "r²SCAN optical spectrum in VASP, 4 runs (99 to 102 atoms): 349 to 625 s each on 16 vCPUs (AMD EPYC).", "melt and quench on the learned potential PET-MAD-S 1.6 (with VASP's single points, to correct its pressure), 3 runs (102 atoms): 7,954 to 7,985 s each on 4 vCPUs (AMD EPYC)."]}